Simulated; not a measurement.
{"formula": "SrRh6SiP3", "space_group": "P-6m2", "property": "Bader charges", "method": {"name": "r²SCAN, with Bader's analysis of the density", "program": "our DFT code", "known_error": "In our tests on over 100 crystals, our DFT code's and VASP's mean charges of an element differed by 0.01 e in the median, and by about 0.3 e at most, in perchlorates, where our DFT code's match a calculation with all the electrons."}, "notes": ["Sites are numbered by element in the order of the structure's list, and are given only where an element's atoms differ by 0.05 e or more.", "A Bader charge is not an oxidation state: in a salt it's usually smaller, and in an alloy it also counts how the atoms share the space.", "Our own script averages the atoms' charges, and gives any maximum of the density on a bond between two like atoms of a non-metal or metalloid to those atoms.", "Electrons between the atoms, as in an electride, count as an atom's unless the density has a maximum there."], "structure": {"cell": {"a": 7.029, "c": 3.718}, "sites": [["Sr", "1a", 0, 0, 0], ["Rh", "3j", 0.5355, 0.4645, 0], ["Rh", "3k", 0.2004, 0.7996, 0.5], ["Si", "1c", "1/3", "2/3", 0], ["P", "3k", 0.8074, 0.1926, 0.5]], "relaxed_in": "r²SCAN", "starting_structure": "a calculated one from the Open Quantum Materials Database"}, "values": {"mean_charges_e": {"Sr": 1.34, "Rh": -0.25, "Si": 0.91, "P": -0.25}, "charges_of_unlike_sites_e": {"Rh1": -0.13, "Rh2": -0.37}, "mean_basin_volumes_Å3": {"Sr": 15.1, "Rh": 15.3, "Si": 9.3, "P": 14.3}}, "ground_state": {"method": "r²SCAN", "program": "our DFT code", "energy_above_hull_meV_per_atom": 38, "magnetic_order": "none"}, "run_times": {"this_property": ["Our DFT code, r²SCAN single point with Bader charges (11 atoms, 637 k-points): 51 s on 4 vCPUs (AMD EPYC)."]}}